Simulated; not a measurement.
{"formula": "Na5MnS4", "space_group": "Pmmn", "property": "refractive index and optical absorption", "method": {"name": "r²SCAN by independent particles, moved to HSE06's gap, without excitons, local fields, phonons or spin–orbit coupling", "program": "dft", "known_error": "We have no test on magnets, and in our tests on 54 other crystals with direct gaps over 1.2 eV, it missed the refractive index measured below the gap by 3% on average."}, "notes": ["HSE06 can hold up moments and open a false gap in a compound that is really a metal, as many with one d electron or a mixed valence are.", "The onsets share the error of HSE06's gap. In our tests on 44 magnetic insulators of 3d metals, HSE06 missed the measured gap, mostly an edge of absorption, by 0.7 eV on average, and was usually too wide.", "The remaining notes are on the crystal's structure and ground state.", "r²SCAN can choose the wrong magnetic order, or give one to a crystal that really has none."], "caution": "Some of these results are doubtful; see the notes after them.", "structure": {"origin_choice": 2, "cell": {"a": 8.756, "b": 8.914, "c": 6.206}, "sites": [["Na", "2a", 0.25, 0.25, 0.161], ["Na", "8g", 0.0174, 0.5511, 0.2561], ["Mn", "2b", 0.25, 0.75, 0.7734], ["S", "4e", 0.25, 0.5213, 0.9518], ["S", "4f", 0.5146, 0.25, 0.3976]], "relaxed_in": "r²SCAN", "starting_structure": "a calculated one from the Alexandria database"}, "values": {"refractive_index_at_long_wavelengths": 2.1, "electronic_permittivity": 4.4, "refractive_index_at_589_nm": 2.24, "refractive_index_at_589_nm_by_polarisation": {"along a": 2.12, "along b": 2.15, "along c": 2.47}, "birefringence_at_long_wavelengths": 0.21, "birefringence_at_589_nm": 0.351, "abbe_number": null, "onset_of_direct_absorption_at_1_per_μm_eV": 1.2, "onset_above_band_gap_eV": 0.09, "onset_of_direct_absorption_at_10_per_μm_eV": 1.45, "direct_absorption_at_589_nm_per_μm": 12, "efficiency_of_an_ideal_solar_cell_0.5_μm_thick_by_direct_absorption_percent": 28.2}, "ground_state": {"method": "r²SCAN", "program": "dft", "energy_above_hull_meV_per_atom": 53, "magnetic_order": "ferromagnetic"}, "notes_on_the_results": {"notes": ["Every transition is moved up by 0.72 eV, which makes the least direct gap 1.11 eV, as in HSE06. That is also its band gap.", "The transition across r²SCAN's least direct gap, at Γ, is forbidden or nearly so: its Kane energy 2|p|²/m is under 0.01 eV. The first transition at that point whose mean Kane energy is 1 eV or more lies 2.15 eV higher.", "Some polarisation reaches 1 per μm at 1.17 eV, and at 1.40 eV all of them do, a spread of 0.24 eV. By axis, it is first reached at 1.17 eV along a, 1.19 eV along b and 1.40 eV along c.", "Up to 8 eV, the mean ε₂, smoothed by 0.1 eV, has 5 peaks, of which the lowest in energy and the most prominent are 3.1 at 1.5 eV, 1.5 at 2.2 eV, 4.2 at 4.6 eV and 4.0 at 6.7 eV.", "Light of 589 nm lies above the direct gap, so the index there is the real part of a complex one, which we haven't tested and which can change fast with the wavelength. The mean index rises by 0.1565 from 656 to 486 nm, for an Abbe number of 7.6, which doesn't count, since the crystal absorbs at or near those wavelengths.", "Sunlight (AM1.5G) offers 44.0 mA/cm² above the band gap of 1.11 eV, of which a film 500 nm thick on a mirror, with no reflection at its front, absorbs 37.6. With only the radiative loss of a perfect absorber with that gap, a film's efficiency would be 28.2%. That is as uncertain as the absorption near the edge.", "The shift exceeds the gap that it corrects, so the strength of the absorption near the edge is uncertain. Where that absorption is strong, the index is uncertain too, even at long wavelengths. In a magnet one shift for all transitions is crude, and those within an ion's own shell, which colour many such crystals, are missing.", "The remaining notes are on the crystal's structure and ground state.", "Without a U, the gap in r²SCAN of a compound with moments on an open d shell can be several times too narrow."]}, "run_times": {"this_property": ["HSE06 single point with band energies (20 atoms, 16 k-points, bands at 4 k-points, spin-polarised): 76 s on 16 vCPUs (Intel Xeon).", "r²SCAN single point with independent-particle optics (20 atoms, 128 k-points, 187 bands, k·p interpolation between the k-points, spin-polarised): 98 s on 16 vCPUs (Intel Xeon).", "r²SCAN single point with independent-particle optics (20 atoms, 128 k-points, 1 k-point for the optics, 36 empty bands, spin-polarised): 61 s on 16 vCPUs (Intel Xeon).", "Together these used 63 vCPU-minutes."]}}